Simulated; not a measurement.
{"formula": "Na2CaMg(PO4)2", "space_group": "P2_1/c", "property": "relaxed structure and formation energy", "method": {"name": "r²SCAN", "program": "dft", "known_error": "On oxides and halides in our tests, it missed measured formation enthalpies by 0.07 eV per atom and volumes by 1% on average. Its competing phases and elements may have used any of our builds. Put on one zero, their energies agreed within 0.13 meV per atom in nine of ten, but about one magnetic run in fifty ended in another state."}, "notes": ["The hull is built from a list of measured and predicted phases of these elements, in the same method. Most of those were relaxed by a learned potential and then loosely by DFT, which in a few left the potential's cell as it was.", "A label such as Na1 counts that element's sites, in the structure's order.", "The gap in r²SCAN is typically 20 to 30% too narrow, by our tests."], "structure": {"cell": {"a": 9.085, "b": 5.184, "c": 13.395, "beta": 91.21}, "sites": [["Na", "4e", 0.0785, 0.2174, 0.387], ["Na", "4e", 0.4124, 0.219, 0.0861], ["Ca", "4e", 0.2784, 0.6843, 0.2512], ["Mg", "4e", 0.2441, 0.7392, 0.996], ["P", "4e", 0.0884, 0.2236, 0.1254], ["P", "4e", 0.4221, 0.2287, 0.3646], ["O", "4e", 0.0768, 0.6851, 0.399], ["O", "4e", 0.1084, 0.1529, 0.7281], ["O", "4e", 0.1561, 0.0952, 0.5478], ["O", "4e", 0.1677, 0.543, 0.6197], ["O", "4e", 0.3259, 0.5121, 0.8792], ["O", "4e", 0.3546, 0.0381, 0.9195], ["O", "4e", 0.4352, 0.203, 0.7544], ["O", "4e", 0.4223, 0.6791, 0.0904]], "relaxed_in": "r²SCAN", "before_relaxation": {"source": "a measured one from the Crystallography Open Database", "space_group": "P2_1/c", "cell": {"a": 9.12, "b": 5.198, "c": 13.37, "beta": 90.78}, "sites": [["Na", "4e", 0.0812, 0.2214, 0.3986], ["Na", "4e", 0.4165, 0.2226, 0.0899], ["Ca", "4e", 0.2627, 0.6851, 0.2506], ["Mg", "4e", 0.2474, 0.7458, 0.9982], ["P", "4e", 0.0863, 0.2273, 0.1305], ["P", "4e", 0.4185, 0.2293, 0.3654], ["O", "4e", 0.0752, 0.6972, 0.4014], ["O", "4e", 0.0976, 0.1723, 0.7367], ["O", "4e", 0.159, 0.0746, 0.5614], ["O", "4e", 0.1652, 0.5341, 0.6189], ["O", "4e", 0.3319, 0.5215, 0.8812], ["O", "4e", 0.3455, 0.0505, 0.9242], ["O", "4e", 0.4236, 0.1951, 0.7558], ["O", "4e", 0.4242, 0.6948, 0.0932]]}}, "values": {"formation_energy_eV_per_atom": -2.793, "energy_above_hull_meV_per_atom": 0, "cohesive_energy_eV_per_atom": 5.32, "band_gap_eV": 6.12, "gap_is_direct": true, "least_direct_gap_eV": 6.12, "density_g_per_cm3": 3.16, "volume_Å3_per_atom": 11.26, "magnetic_order": "none", "dimensions_of_bonding": 3, "is_polar": false, "nearest_neighbours_Å": {"P–O": 1.52, "Mg–O": 2.02, "Na–O": 2.25, "Ca–O": 2.35}, "neighbours": {"Na1 and Na2": "9 O at 2.25 to 2.97 Å [more O from 3.24 Å]", "Ca": "8 O at 2.35 to 2.72 Å [1 more O at 3.26 Å]", "Mg": "6 O at 2.02 to 2.13 Å [MgO₆ octahedron, angles 82 to 99°]", "P1 and P2": "4 O at 1.52 to 1.56 Å", "O1": "1 P at 1.54 Å, 1 Mg at 2.02 Å, 2 Na at 2.43 and 2.76 Å and 1 Ca at 2.72 Å", "O2": "1 P at 1.52 Å, 2 Na at 2.25 and 2.97 Å and 1 Ca at 2.35 Å", "O3": "1 P at 1.54 Å, 1 Mg at 2.04 Å and 3 Na (1 at 2.34, 1 at 2.56 and 1 at 2.83 Å)", "O4 and O5": "1 P at 1.54 to 1.56 Å, 1 Mg at 2.11 to 2.13 Å, 1 Ca at 2.36 to 2.46 Å and 2 Na at 2.55 to 2.79 Å", "O6": "1 P at 1.55 Å, 1 Mg at 2.12 Å, 3 Na (1 at 2.47, 1 at 2.50 and 1 at 2.84 Å) and 1 Ca at 2.61 Å", "O7": "1 P at 1.53 Å, 1 Na at 2.29 Å and 2 Ca at 2.46 and 2.67 Å", "O8": "1 P at 1.55 Å, 1 Mg at 2.06 Å, 3 Na (1 at 2.39, 1 at 2.80 and 1 at 2.88 Å) and 1 Ca at 2.54 Å"}, "shortest_distances_of_other_pairs_Å": {"Na–P": 2.98, "Na–Mg": 3.15, "Ca–Mg": 3.32, "Na–Ca": 3.51, "Na–Na": 3.63}, "lowest_mixture_of_other_formulas": [{"formula": "NaCaPO4", "space_group": "Pna2_1", "share_of_atoms": 0.5, "formation_energy_eV_per_atom": -2.873, "structure_is_from": "the Materials Project"}, {"formula": "NaMgPO4", "space_group": "P2_12_12_1", "share_of_atoms": 0.5, "formation_energy_eV_per_atom": -2.704, "structure_is_from": "the Materials Project"}], "energy_above_that_mixture_meV_per_atom": -5}, "measured": ["Measured at an unlisted temperature: a = 9.120 Å, b = 5.198 Å, c = 13.370 Å and β = 90.78° (Zeitschrift für Kristallographie, 1998; COD 9011514). The relaxed volume is 0.5% smaller. In the measured cell, the relaxed fractional coordinates put every atom within 0.22 Å of its measured place.", "Measured: density 3.1 g/cm³ (brianite, measured specific gravity).", "Measured: density 3.127 g/cm³ (brianite, calculated from X-ray cell).", "Measured: volume 11.32 Å³/atom (diffraction)."], "notes_on_the_results": {"notes": ["DFT reaches this structure both by itself and after a learned potential has taken the relaxation's first steps. No distortion of lower symmetry was looked for, except any that an order of spins or orbitals brings, so the crystal may be unstable against one.", "Through its 9 O, Na1 shares faces with 1 Ca, 1 Mg and 1 P, edges with 2 Na, 2 Ca, 2 Mg and 2 P, and corners with 8 Na and 2 P. Through its 9 O, Na2 shares faces with 1 Na, 1 Ca and 2 Mg, edges with 2 Na, 2 Ca, 1 Mg and 4 P, and corners with 6 Na, 2 Ca and 1 P. Through its 8 O, Ca shares faces with 2 Na and 1 Mg, edges with 4 Na, 1 Mg and 2 P, and corners with 2 Na, 2 Ca and 4 P. Through its 6 O, Mg shares faces with 3 Na and 1 Ca, edges with 3 Na and 1 Ca, and corners with 6 P. Through its 4 O, P1 shares a face with 1 Na, edges with 2 Na, and corners with 2 Na, 3 Ca and 3 Mg. Through its 4 O, P2 shares edges with 4 Na and 2 Ca, and corners with 1 Na, 1 Ca and 3 Mg.", "The formation energy is relative to bcc Na, fcc Ca, hcp Mg, black P (measured enthalpies usually start from red P or else from white P, which lies higher) and O₂ molecules.", "Learned potentials relaxed some other structures of this formula and put them higher, and DFT didn't calculate them. The nearest is in space group P-3m1, and is estimated to lie about 195 meV per atom higher.", "The relaxed crystal is itself among the listed phases, one from the Materials Project, and the Materials Project or the COD lists a sample in its space group.", "No moments survive from a start with parallel spins.", "The band gap is direct, at Γ. The valence bands are as high at a point near k = (0.37, 0.38, 0.22), to within 0.01 eV. Here k is in the reciprocal axes of the conventional cell."]}, "run_times": {"relaxation_and_ground_state": ["The learned potential PET-MAD, first guess at the structure, which DFT may not use (56 atoms): 26 s on 4 vCPUs (AMD EPYC).", "r²SCAN single point, 3 runs (56 atoms): from 12 s to 17 s (both of those: 16 k-points, spin-polarised) on 16 vCPUs (AMD EPYC), summing to 45 s.", "r²SCAN relaxation, 2 runs (56 atoms): 13 s (12 k-points, 6 steps) and 27 s (16 k-points, 5 steps) on 16 vCPUs (AMD EPYC).", "r²SCAN single point with band energies, 3 runs (56 atoms, 16 k-points): from 22 s (bands at 22 k-points) to 28 s (bands at 37 k-points) on 16 vCPUs (AMD EPYC), summing to 77 s.", "Together these used 45 vCPU-minutes."]}}